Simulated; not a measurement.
{"formula": "Hg3ZrSe2Cl6", "space_group": "P-3m1", "property": "spin–orbit splittings at the band edges", "method": {"name": "r²SCAN with spin–orbit coupling", "program": "dft", "known_error": "In our tests on 11 semiconductors with no atom heavier than tellurium, r²SCAN's split-off energies were typically 5% under the measured ones (in Carrier and Wei, arXiv:cond-mat/0403409), while its gaps are usually too narrow, and its spin splittings have had only one test against measurement (Sakano et al., arXiv:1205.3005)."}, "notes": ["The bands, and so the gap, were made self-consistent with spin–orbit coupling, with no atom moved.", "The crystal has an inversion, which with time reversal keeps every level twofold, so no band's spins are split.", "The remaining notes are on the crystal's structure and ground state.", "The gap of a halide in r²SCAN+rVV10 is typically 25 to 35% too narrow, by our tests."], "structure": {"cell": {"a": 7.59, "c": 6.862}, "sites": [["Hg", "3e", 0.5, 0, 0], ["Zr", "1b", 0, 0, 0.5], ["Se", "2d", "1/3", "2/3", 0.1825], ["Cl", "6i", 0.1553, 0.8447, 0.703]], "relaxed_in": "r²SCAN+rVV10", "starting_structure": "a calculated one from the Alexandria database"}, "values": {"r²SCAN_gap_without_the_coupling_eV": 3.15, "r²SCAN_gap_with_the_coupling_eV": 3.13, "valence_top_at": "H", "conduction_bottom_at": "L", "valence_spin_splitting_meV": 0, "valence_spin_splitting_coefficient_α_eV_Å": 0, "conduction_spin_splitting_meV": 0, "conduction_spin_splitting_coefficient_α_eV_Å": 0}, "ground_state": {"method": "r²SCAN+rVV10", "program": "dft", "energy_above_hull_meV_per_atom": 11, "magnetic_order": "none"}, "notes_on_the_results": {"notes": ["Without the coupling, neither edge is a threefold level that lies clear of the other bands, so no split-off energy is given.", "The remaining notes are on the crystal's structure and ground state.", "The crystal lies 11 meV per atom above another structure of this formula, a measured one (COD 1534933) in space group P2_1/c."]}, "run_times": {"this_property": ["r²SCAN single point, 2 runs (12 atoms): 12 s (36 k-points) and 23 s (150 k-points) on 4 vCPUs (Intel Xeon).", "r²SCAN single point with band energies, 3 runs (12 atoms, 36 k-points): from 20 s (bands at 41 k-points) to 22 s (bands at 26 k-points) on 4 vCPUs (Intel Xeon), summing to 62 s.", "r²SCAN+SOC single point with band energies (12 atoms, 36 k-points, with a search for the band edges over many further k-points): 19 s on 16 vCPUs (Intel Xeon).", "Together these used 12 vCPU-minutes."]}}